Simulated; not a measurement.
{"series": "cyclo[CH(O)CHCHCHCHCH]* + O* → cyclo[CCHCH(O)CHCHCH]* + OH*, on the clean faces of conductors", "what_changes": "the face", "about": "These values are gathered from the members' own records, and the series may have further members that aren't given here. A pair of members is compared in the methods that have both. The methods disagree on it if two put it in opposite orders, each by more than any stated margin, and it's otherwise too close to tell if one is within that margin. Signs are counted likewise. A percentage is null where the mean size is within the margin. Agreement between methods doesn't show that they're right.", "quantities": [{"quantity": "the reaction's energy, in eV", "methods_and_checks": ["Plane-wave PAW DFT. rev-vdW-DF2 made the structures and vibrations, from starts that learned potentials proposed, and r²SCAN+rVV10, optB88-vdW and RPBE are single points on those structures. optB88-vdW is close kin to rev-vdW-DF2, so their agreement shows little, and RPBE has no dispersion, so it binds large fragments too weakly. A star marks what is adsorbed. Each fragment is alone in its cell on a clean face, where a film that grows is crowded and rough. Energies are electronic, with no zero-point energy unless they say so. Against 9 binding energies of H, O and small molecules on Ru, Rh and Ir, derived from measurements, the mean absolute error was 0.33 eV (29% of the mean size) in rev-vdW-DF2, 0.49 (43%) in r²SCAN+rVV10, 0.33 (29%) in optB88-vdW and 0.29 (25%) in RPBE. In rev-vdW-DF2, all of them were too strong. RPBE's error is mostly that of NH₃ and two alkanes, which it binds too weakly or not at all. In rev-vdW-DF2, 7 differences between them of over 0.2 eV (0.61 on average) were 25% off, and 100% had the right sign. So rev-vdW-DF2 missed our pass mark (0.2 eV and 25%, with differences under 50% off and 85% right in sign). Trends between faces are barely tested. No measured case had a halogen, a precursor or a large ligand, or was on Mo or a compound."], "members": [{"member": "Ir(111)", "rev-vdW-DF2": 0.8, "r²SCAN+rVV10": 0.79, "optB88-vdW": 0.85, "RPBE": 0.8}, {"member": "Ir(211)", "rev-vdW-DF2": 0.52, "r²SCAN+rVV10": 0.54, "optB88-vdW": 0.57, "RPBE": 0.64}, {"member": "Mo(321)", "rev-vdW-DF2": 0.72, "r²SCAN+rVV10": 0.73, "optB88-vdW": 0.79, "RPBE": 0.83}, {"member": "Rh(211)", "rev-vdW-DF2": 0.22, "r²SCAN+rVV10": 0.04, "optB88-vdW": 0.34, "RPBE": 0.5}, {"member": "Ru(0001)", "rev-vdW-DF2": 1.04, "r²SCAN+rVV10": 1.09, "optB88-vdW": 1.09, "RPBE": 1.06}, {"member": "Ru(10-15)", "rev-vdW-DF2": 0.42, "r²SCAN+rVV10": 0.37, "optB88-vdW": 0.46, "RPBE": 0.61}, {"member": "W(110)", "rev-vdW-DF2": 0.77, "r²SCAN+rVV10": 0.76, "optB88-vdW": 0.83, "RPBE": 0.81}], "agreement": {"margin": 0.05, "all methods but RPBE": {"on_each_member's_sign": {"agree": 6, "disagree": 0, "too_close_to_tell": 1}, "on_each_pair's_order": {"agree": 19, "disagree": 0, "too_close_to_tell": 2}}, "all methods": {"on_each_member's_sign": {"agree": 6, "disagree": 0, "too_close_to_tell": 1}, "on_each_pair's_order": {"agree": 17, "disagree": 0, "too_close_to_tell": 4}}, "r²SCAN+rVV10 against rev-vdW-DF2": {"on_each_member's_sign": {"agree": 6, "disagree": 0, "too_close_to_tell": 1}, "on_each_pair's_order": {"agree": 19, "disagree": 0, "too_close_to_tell": 2}, "mean_difference": -0.0243, "mean_absolute_difference_as_percent_of_the_mean_size": 7.3, "mean_absolute_difference_in_changes_between_members_as_percent_of_their_mean_size": 24.5}, "optB88-vdW against rev-vdW-DF2": {"on_each_member's_sign": {"agree": 7, "disagree": 0}, "on_each_pair's_order": {"agree": 19, "disagree": 0, "too_close_to_tell": 2}, "mean_difference": 0.0629, "mean_absolute_difference_as_percent_of_the_mean_size": 9.8, "mean_absolute_difference_in_changes_between_members_as_percent_of_their_mean_size": 8.4}, "RPBE against rev-vdW-DF2": {"on_each_member's_sign": {"agree": 7, "disagree": 0}, "on_each_pair's_order": {"agree": 17, "disagree": 0, "too_close_to_tell": 4}, "mean_difference": 0.109, "mean_absolute_difference_as_percent_of_the_mean_size": 16.9, "mean_absolute_difference_in_changes_between_members_as_percent_of_their_mean_size": 36.3}}}, {"quantity": "the barrier, as the rise from the reactants to the highest of them, the top and the products, in eV", "methods_and_checks": ["Plane-wave PAW DFT. rev-vdW-DF2 made the structures and vibrations, from starts that learned potentials proposed, and r²SCAN+rVV10, optB88-vdW and RPBE are single points on those structures. optB88-vdW is close kin to rev-vdW-DF2, so their agreement shows little, and RPBE has no dispersion, so it binds large fragments too weakly. A star marks what is adsorbed. Each fragment is alone in its cell on a clean face, where a film that grows is crowded and rough. Energies are electronic, with no zero-point energy unless they say so. Against 15 barriers of small molecules on Ru, Rh, Ir and NiAl, derived from measurements (three are those of functionals that match molecular beams, one of them RPBE), the mean absolute error was 0.41 eV (46% of the mean size) in rev-vdW-DF2, 0.50 (55%) in r²SCAN+rVV10, 0.35 (39%) in optB88-vdW and 0.16 (18%) in RPBE. On average rev-vdW-DF2 put the 7 from the gas 0.56 eV (77%) too low, the 5 splittings on the surface 0.29 eV (31%) too low and the 3 recombinations 0.28 eV (22%) too high. In rev-vdW-DF2, 29 differences between them of over 0.2 eV (0.87 on average) were 58% off, and 86% had the right sign. So rev-vdW-DF2 missed our pass mark (0.2 eV and 25%, with differences under 50% off and 85% right in sign). RPBE met it. Trends between faces are barely tested. No measured case had a halogen, a precursor or a large ligand, or was on Mo or a silicide."], "members": [{"member": "Ir(111)", "rev-vdW-DF2": 1.73, "r²SCAN+rVV10": 1.83, "optB88-vdW": 1.8, "RPBE": 1.79}, {"member": "Ir(211)", "rev-vdW-DF2": 1.49, "r²SCAN+rVV10": 1.56, "optB88-vdW": 1.59, "RPBE": 1.84}, {"member": "Mo(321)", "rev-vdW-DF2": 1.5, "r²SCAN+rVV10": 1.62, "optB88-vdW": 1.56, "RPBE": 1.63}, {"member": "Rh(211)", "note": "The minimum just before the top, with the reactants side by side, lies 0.11 eV below them apart, so the barrier from there is that much higher.", "rev-vdW-DF2": 1.03, "r²SCAN+rVV10": 1.0, "optB88-vdW": 1.11, "RPBE": 1.28}, {"member": "Ru(0001)", "rev-vdW-DF2": 1.78, "r²SCAN+rVV10": 1.88, "optB88-vdW": 1.85, "RPBE": 1.84}, {"member": "Ru(10-15)", "rev-vdW-DF2": 1.21, "r²SCAN+rVV10": 1.24, "optB88-vdW": 1.28, "RPBE": 1.38}, {"member": "W(110)", "rev-vdW-DF2": 1.56, "r²SCAN+rVV10": 1.65, "optB88-vdW": 1.63, "RPBE": 1.62}], "agreement": {"margin": 0.05, "all methods but RPBE": {"on_each_member's_sign": {"agree": 7, "disagree": 0}, "on_each_pair's_order": {"agree": 17, "disagree": 0, "too_close_to_tell": 4}}, "all methods": {"on_each_member's_sign": {"agree": 7, "disagree": 0}, "on_each_pair's_order": {"agree": 15, "disagree": 2, "too_close_to_tell": 4}}, "r²SCAN+rVV10 against rev-vdW-DF2": {"on_each_member's_sign": {"agree": 7, "disagree": 0}, "on_each_pair's_order": {"agree": 18, "disagree": 0, "too_close_to_tell": 3}, "mean_difference": 0.0686, "mean_absolute_difference_as_percent_of_the_mean_size": 5.2, "mean_absolute_difference_in_changes_between_members_as_percent_of_their_mean_size": 18.5}, "optB88-vdW against rev-vdW-DF2": {"on_each_member's_sign": {"agree": 7, "disagree": 0}, "on_each_pair's_order": {"agree": 18, "disagree": 0, "too_close_to_tell": 3}, "mean_difference": 0.0743, "mean_absolute_difference_as_percent_of_the_mean_size": 5.0, "mean_absolute_difference_in_changes_between_members_as_percent_of_their_mean_size": 4.2}, "RPBE against rev-vdW-DF2": {"on_each_member's_sign": {"agree": 7, "disagree": 0}, "on_each_pair's_order": {"agree": 15, "disagree": 1, "too_close_to_tell": 5}, "mean_difference": 0.154, "mean_absolute_difference_as_percent_of_the_mean_size": 10.5, "mean_absolute_difference_in_changes_between_members_as_percent_of_their_mean_size": 40.5}}}]}